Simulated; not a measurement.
{"property": "migration barrier, by several methods", "host": "Sc2O3", "host_structure": "bixbyite", "defect": "interstitial Na", "charge": 1, "unpaired_electrons": 0, "definition": "The highest point of the lowest path that was found on which the guest can travel without end in at least one direction, counted from the defect's lowest form (a form is a relaxed local minimum), at a fixed charge and spin. As for diffusion in equilibrium, the path needn't pass through that form, though a guest that starts there has to get out of it first. The guest may take a host atom's site while that atom stays beside it (within 3.3 Å for the lowest form, unless the path has a lower one, and about 4.7 Å on the way, or 0.3 Å more in the larger cell). It leaves out the energy to form the defect, and any trapping at others. That path is r²SCAN's, for travel in all three dimensions. Only this charge was tried. It needn't be the stable one at a given Fermi level.", "in_every_method": "The structures are r²SCAN's, in fixed supercells on the host's r²SCAN lattice, and the other methods' values are at those. A method shares the doubts of those that it builds on. There is no zero-point, thermal or spin–orbit term, and the two functionals have no added dispersion term. The values are for supercells with no spin polarisation, and a state with opposite moments on two parts of the defect can be lower. A charged cell has a uniform background, and no correction, which would nearly cancel in a barrier.", "check_against_measurements": "The only measured barriers of interstitials in oxides were of H, Li and He in TiO₂, SnO₂ and In₂O₃. The methods agreed far better with each other than with those. The search can miss a lower form or path, which no later method would mend, and a measured barrier can include trapping or be along a harder direction.", "methods": [{"method": "r²SCAN", "program": "dft", "how": "Plane-wave PAW DFT, on the host's r²SCAN lattice, with the supercell fixed and all atoms free. Forms were relaxed from many starts and joined by climbing-image elastic bands, in r²SCAN at 420 eV, in 80 sites with one mean-value k-point. The search then went on from its low forms and hops in 320 sites with the Γ point. In all it took 79 relaxations and 25 bands in r²SCAN. r²SCAN's barrier is from single points on the deciding structures, at 520 eV with one mean-value k-point. Those runs were made earlier, and aren't among the times below.", "known_error": "It missed 5 measured barriers in oxides by 0.42 eV on average (at worst 1.16 too low).", "barrier_eV": 1.57}, {"method": "HSE06", "program": "dft", "how": "r²SCAN's value, plus the change from r²SCAN to HSE06 in self-consistent single points, in 80 sites at 520 eV with one mean-value k-point.", "known_error": "It missed 5 measured barriers in oxides by 0.44 eV on average (at worst 1.17 too low).", "barrier_eV": 1.5}, {"method": "RPA+ on r²SCAN's orbitals", "program": "dft", "how": "r²SCAN's value, plus the change from r²SCAN to exact exchange with random-phase correlation and a local short-range correction, evaluated once on r²SCAN's orbitals. That is for the whole cell of 80 sites at 500 eV, without the cores' correlation, at the one k-point (½, ½, 0).", "known_error": "It missed 5 measured barriers in oxides by 0.47 eV on average (at worst 1.16 too low). Another k-point moved its change by up to 0.24 eV in a test with a small gap, and by 0.03 or less in four others.", "barrier_eV": 1.63, "each_run_with_its_scf": ["15.3 minutes on 32 vCPUs, with 20 GiB", "16.3 minutes on 32 vCPUs, with 20 GiB"]}, {"method": "RPA+ on HSE06's orbitals", "program": "dft", "how": "HSE06's value, plus the change from HSE06 to exact exchange with random-phase correlation and a local short-range correction, evaluated once on HSE06's orbitals. That is for the whole cell of 80 sites at 500 eV, without the cores' correlation, at the one k-point (½, ½, 0).", "known_error": "It missed 5 measured barriers in oxides by 0.47 eV on average (at worst 1.16 too low). Other k-points moved its change by up to 0.05 eV in five hops in Si and Ge.", "barrier_eV": 1.63, "each_run_with_its_scf": ["17.9 minutes on 32 vCPUs, with 22 GiB", "17.4 minutes on 32 vCPUs, with 22 GiB"]}, {"method": "CCSD(T) embedded in RPA+", "program": "dft", "how": "The value in RPA+ on HSE06's orbitals, plus the change when coupled cluster with singles, doubles and perturbative triples replaces it for 56 electrons on and around 1 Na and 6 O, in the same cell and at the same k-point. It keeps about 8 to 11 virtual natural orbitals for each occupied one, with an MP2 correction for more. The rest of the crystal stays in RPA+.", "known_error": "It missed 5 measured barriers in oxides by 0.46 eV on average (at worst 1.13 too low). A larger region or more virtual orbitals moved it by up to 0.03 eV in five simple closed-shell hops.", "barrier_eV": 1.61, "each_run_with_its_scf_and_rpa": ["44.3 minutes on 32 vCPUs, with 40 GiB", "40.2 minutes on 32 vCPUs, with 40 GiB"]}], "warnings_in_those_runs": {"correlation_precision": "With these settings, the correlated method runs partly below double precision."}, "structures": {"about": "r²SCAN's places in the smaller cell, in Å, of the atoms near the change, at the minimum and then at the saddle, where like atoms are paired by nearness. The saddle needn't lie beside the minimum, so the arrows needn't show a single hop, and an atom's periodic image may be nearer to the guest than the place that is shown. A star marks CCSD(T)'s region.", "unit_cell_ang": [[9.835, 0.0, 0.0], [0.0, 9.835, 0.0], [0.0, 0.0, 9.835]], "supercell_ang": [[0.0, 9.835, 0.0], [9.835, 0.0, 0.0], [0.0, 0.0, -9.835]], "atoms": ["Na* 0.00 0.00 0.00 → -0.63 0.81 -0.80", "O* -0.08 2.21 0.00 → -0.20 2.45 0.19", "O* -2.22 0.34 0.02 → -2.34 0.36 0.11", "O* 0.00 -0.09 -2.21 → 0.05 -0.24 -2.38", "O* 2.21 -0.01 0.08 → 2.17 0.04 0.01", "O* 0.34 -0.02 2.22 → 0.33 0.01 2.20", "O* -0.02 -2.22 -0.34 → -0.02 -2.22 -0.37", "Sc 1.45 1.44 -1.45 → 1.65 1.37 -1.49", "Sc -1.63 -1.28 -1.40 → -1.59 -1.40 -1.39", "Sc -1.27 1.40 1.63 → -1.23 1.36 1.70", "Sc 1.40 -1.63 1.27 → 1.27 -1.51 1.16", "O 0.35 2.60 -2.70 → 0.35 2.52 -2.62", "Sc -1.18 1.27 -3.39 → -1.16 1.23 -3.47", "O -2.34 2.66 -2.22 → -2.31 2.60 -2.18", "O -2.70 -0.03 -2.69 → -2.66 -0.06 -2.65", "Sc -0.83 3.75 -1.28 → -0.83 3.79 -1.26", "Sc -3.63 1.28 -1.27 → -3.67 1.25 -1.27"]}, "run_times": ["r²SCAN single point, in the DFT code, 2 runs (81 atoms): 10 s each on 16 vCPUs (AMD EPYC).", "HSE06 single point, in the DFT code, 2 runs (81 atoms): 48 to 49 s each on 16 vCPUs (AMD EPYC).", "RPA+ single point on r²SCAN's orbitals, in the DFT code, 2 runs (81 atoms): 918 to 980 s each on 32 vCPUs (AMD EPYC).", "RPA+ single point on HSE06's orbitals, in the DFT code, 2 runs (81 atoms): 1,048 to 1,076 s each on 32 vCPUs (AMD EPYC).", "CCSD(T) within RPA+ single point on HSE06's orbitals, in the DFT code, 2 runs (81 atoms): 2,415 to 2,660 s each on 32 vCPUs (AMD EPYC)."]}